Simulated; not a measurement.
{"formula": "TiNbMoMn", "space_group": "F-43m", "property": "optical response and colour of a metal", "method": {"name": "r²SCAN", "program": "dft", "known_error": "In our tests on 21 metals, its reflectance near 633 nm missed the measured one by 4 percentage points in the median, but by 19 to 28 in copper, TiN and AuAl₂, and in an earlier test by 38 in VN."}, "notes": ["The spectrum is that of independent particles, without local fields or spin–orbit coupling. The free electrons' damping isn't calculated, but taken as 0.1 eV. The transitions between bands are smeared by 0.1 eV, and their lifetimes, which would smooth peaks and dips, are left out.", "A reflectance is a flat surface's at normal incidence, and the colour is that of its mirror reflection in daylight. They and ε are means over polarisations. The film is free-standing and has that mean ε, and the sunlight is AM1.5G. The sphere is far smaller than the wavelength, and a value for a range is a mean over photon energy. The dip is the lowest clear local minimum from 390 to 750 nm, and its place is only rough.", "These are the figures of the magnetic order that is given, and can change much with that order. The plasma energy and colour can be far off if the moments are false. Its magnetic order, with its orbitals, has less symmetry than the structure, and so adds to any difference between polarisations. Domains, or warmth, would average that part out.", "The lowest plasmon is taken as the first energy at which ε₁ rises through zero with an ε₂ under 2, or under 5 if that zero is sharp. The strongest peak of energy loss can lie far higher. Over 8 eV ε₁ often grazes zero, so the plasmon can be many eV wide, and another zero could have counted. Its energy hasn't been tested against measurement.", "The remaining notes are on the crystal's structure and ground state.", "r²SCAN can give a metal moments that are too large, or that the real one lacks, and can choose the wrong order."], "caution": "The crystal's structure or ground state is in some doubt; see the notes after the results.", "structure": {"cell": {"a": 6.304}, "sites": [["Ti", "4a", 0, 0, 0], ["Nb", "4b", 0.5, 0.5, 0.5], ["Mo", "4c", 0.25, 0.25, 0.25], ["Mn", "4d", 0.75, 0.75, 0.75]], "relaxed_in": "r²SCAN", "starting_structure": "a calculated one from the Alexandria database"}, "values": {"unscreened_plasma_energy_of_free_electrons_eV": 4.29, "lowest_plasmon_eV": 10.19, "interband_onset_eV": null, "reflectance_percent": {"450 nm": 52, "550 nm": 61, "633 nm": 64, "650 nm": 65}, "permittivity_at_633_nm": {"ε1": -6.9, "ε2": 30}, "dip_in_reflectance": {"wavelength_nm": 450, "reflectance_percent": 52}, "interband_ε2": {"0.5 eV": 96, "0.75 eV": 68, "1 eV": 60, "1.25 eV": 44, "1.5 eV": 38, "2 eV": 29, "3 eV": 21, "5 eV": 14}, "plasmonic_quality_−ε1/ε2_at_633_nm": 0.23, "colour_CIELAB": {"L*": 82, "a*": 1, "b*": 8, "C*": 8}, "sunlight_absorbed_by_an_opaque_piece_percent": 35, "daylight_through_a_10_nm_film_percent": 18, "width_of_hyperbolic_range_eV": null, "absorption_of_a_small_sphere_in_water_um2_per_um3": {"400 to 700 nm": 12, "700 to 1350 nm": 3.4}, "mean_interband_ε2_from_800_to_2500_nm": 59}, "ground_state": {"method": "r²SCAN", "program": "dft", "energy_above_hull_meV_per_atom": 72, "magnetic_order": "antiferromagnetic", "kind_of_order_is_decided_in_this_method": false}, "notes_on_the_results": {"notes": ["The free electrons' plasma energy is 4.29 eV (4.5 along c, 4.2 at 18° from a and 4.2 at 18° from b). The mean ε₁ first rises through zero at 2.66 eV, but with an ε₂ of 19 that is too damped to count as a plasmon. The lowest zero that is sharp, or has little loss, is the plasmon at 10.19 eV.", "The mean ε₂ of the transitions between bands is already over 1 at 0.3 eV, the lowest energy that is looked at, so no onset is given. A clear window, in which it stays under 1 just above the plasmon, is looked for only where the plasmon lies under 5 eV.", "At 633 nm, depending on the polarisation, the reflectance runs from 64 to 66%, a contrast of 2 points.", "The absorption of a small sphere of it in water has no strong, clear peak between 0.5 and 5 eV, but rises to 33 μm² per μm³ by 5 eV. The sphere's plasmon needs ε₁ near −3.5 and a small ε₂.", "From 3.12 eV to 3.49 eV, ε₁ is negative for one polarisation and positive for another, and that is the widest of several such stretches. But to count as hyperbolic it has to be larger in size than ε₂ in both, and no such range is 0.05 eV wide. Within that stretch it comes nearest at 3.40 eV, where ε is −2.2 + 19i along a and 0.65 + 21i along c.", "The order of its spins splits polarisations that the structure makes alike, so its contrast between polarisations and any hyperbolic range may owe something to that order, and aren't given as values.", "The remaining notes are on the crystal's structure and ground state.", "The magnetic order is undecided, since the lowest states are too close to rank with confidence.", "In its magnetic order, a distortion strains the crystal by up to 1.0%, which is averaged out in the structure that is given."]}, "run_times": {"this_property": ["r²SCAN single point with independent-particle optics (8 atoms, 1,728 k-points, 135 bands, k·p interpolation between the k-points, spin-polarised): 2.2 min on 16 vCPUs (AMD EPYC)."]}}